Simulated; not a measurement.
{"formula": "VWCr", "space_group": "I4mm", "property": "relaxed structure and formation energy", "method": {"name": "r²SCAN", "program": "dft", "known_error": "On alloys and other crystals with few anions or none in our tests, it missed measured formation enthalpies by 0.05 eV per atom and volumes by 1.5% on average. Its competing phases and elements may have used any of our builds. Put on one zero, their energies agreed within 0.13 meV per atom in nine of ten, but about one magnetic run in fifty ended in another state."}, "notes": ["A learned potential took the relaxation's first steps, and DFT finished it. No distortion of lower symmetry was looked for, except any that an order of spins or orbitals brings, so the crystal may be unstable against one.", "The values with spin–orbit coupling rest on a further run, with no atom moved. All the others leave it out.", "The hull is built from a list of measured and predicted phases of these elements, in the same method. Most of those were relaxed by a learned potential and then loosely by DFT, which in a few left the potential's cell as it was.", "In our tests the cohesive energies of 22 transition metals missed by 0.4 eV per atom on average, and a compound carries its elements' errors in proportion.", "The states at the Fermi level are averaged over about 0.1 eV.", "The formation energy is relative to bcc V, bcc W and antiferromagnetic bcc Cr.", "Our list of phases has no other structure of this formula, so none was compared.", "r²SCAN puts the magnetic metals Cr, Fe and Co too low in energy beside many of their compounds, so one that has been made can seem unstable, most of all where that element is among its competing phases. In our tests, the formation energies of CoSb, Co₂P, Zr₂Co, HfCo₂, FeGe, FeSi and Cr₃Si lay about 0.1 to 0.2 eV per atom above measured ones, but those of Pt's alloys with Cr or Fe (CrPt₃, FePt, FePt₃ and Fe₃Pt) lay about as far below."], "values": {"formation_energy_eV_per_atom": 0.018, "energy_above_hull_meV_per_atom": 73, "cohesive_energy_eV_per_atom": 5.36, "band_gap_eV": 0.0, "states_at_fermi_level_per_eV_per_atom": 0.41, "unenhanced_sommerfeld_coefficient_mJ_per_K2_per_mol_of_atoms": 0.96, "density_g_per_cm3": 11.81, "volume_Å3_per_atom": 13.44, "magnetic_order": "none", "formation_energy_with_spin_orbit_eV_per_atom": 0.025, "band_gap_with_spin_orbit_eV": 0.0, "states_at_fermi_level_with_spin_orbit_per_eV_per_atom": 0.41, "dimensions_of_bonding": 3, "is_polar": true, "nearest_neighbours_Å": {"V–Cr": 2.55, "W–Cr": 2.58}, "neighbours": {"V": "5 Cr (4 at 2.55 and 1 at 3.08 Å), 5 W (4 at 2.65 and 1 at 2.91 Å) and 4 V at 2.99 Å", "W": "5 Cr (4 at 2.58 and 1 at 3.02 Å), 5 V (4 at 2.65 and 1 at 2.91 Å) and 4 W at 2.99 Å", "Cr": "5 V (4 at 2.55 and 1 at 3.08 Å), 5 W (4 at 2.58 and 1 at 3.02 Å) and 4 Cr at 2.99 Å"}, "lowest_mixture_of_other_formulas": [{"formula": "VW", "space_group": "Imma", "share_of_atoms": 0.667, "formation_energy_eV_per_atom": -0.083, "structure_is_from": "OQMD"}, {"formula": "Cr", "share_of_atoms": 0.333}], "energy_above_that_mixture_meV_per_atom": 73}, "structure": {"cell": {"a": 2.993, "c": 9.007}, "sites": [["V", "2a", 0, 0, 0], ["W", "2a", 0, 0, 0.3229], ["Cr", "2a", 0, 0, 0.6581]], "relaxed_in": "r²SCAN", "before_relaxation": {"source": "a calculated one from the Alexandria database", "space_group": "I4mm", "cell": {"a": 3.011, "c": 9.052}, "sites": [["V", "2a", 0, 0, 0], ["W", "2a", 0, 0, 0.3241], ["Cr", "2a", 0, 0, 0.6585]]}}, "notes_on_the_results": {"notes": ["No lower state came from starting with parallel or opposed spins."]}, "run_times": {"relaxation_and_ground_state": ["The learned potential PET-OMat, first guess at the structure, which DFT may not use (3 atoms): 9 s on 4 vCPUs (AMD EPYC).", "r²SCAN single point, 19 runs: from 6 s (3 atoms, 800 k-points, light settings) to 41 s (6 atoms, 400 k-points, spin-polarised, light settings) on 4 vCPUs (AMD EPYC), summing to 5.3 min.", "r²SCAN single point, 2 runs (12 atoms, 288 k-points, spin-polarised, light settings): 14 to 18 s each on 16 vCPUs (AMD EPYC).", "r²SCAN relaxation, 3 runs (3 atoms): from 14 s (972 k-points, 5 steps) to 34 s (800 k-points, spin-polarised, 9 steps) on 4 vCPUs (AMD EPYC), summing to 80 s.", "r²SCAN relaxation (3 atoms, 6,561 k-points, 6 steps): 12 s on 16 vCPUs (AMD EPYC).", "r²SCAN single point, 2 runs (3 atoms, spin-polarised, light settings): 21 s (800 k-points) and 21 s (784 k-points) on 4 vCPUs (AMD EPYC).", "r²SCAN single point with band energies (3 atoms, 972 k-points, bands at 544 k-points): 14 s on 4 vCPUs (AMD EPYC).", "r²SCAN single point with density of states (3 atoms, 4,000 k-points): 19 s on 4 vCPUs (AMD EPYC).", "r²SCAN+SOC single point with density of states (3 atoms, 4,000 k-points): 19 s on 16 vCPUs (AMD EPYC).", "Together these used 49 vCPU-minutes."]}}